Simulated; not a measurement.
{"formula": "C14H6Dy2K2O18", "space_group": "P-1", "property": "orbital make-up of the electronic states", "method": {"name": "r²SCAN+rVV10, with Löwdin's projections of the states", "program": "our DFT code", "known_error": "In our tests on 61 crystals, our DFT code and VASP agreed within 0.05 eV on a centre and 1 point on a share nine times in ten, but another choice of orbitals often changes a share by 10 to 60% of itself, and typically moves a centre by 0.1 eV, or by 0.3 for an early metal's d and 0.7 for a metal's p."}, "notes": ["Our DFT code projects the states on free atoms' orbitals, made orthogonal by Löwdin's method, and our own script averages over energy, so counts and shares are approximate.", "A shell's centre is the mean energy of the middle 80% of its filled states, over all its element's atoms, and its marks are the means around their 10% and 90% points. Its count includes its share of the bonds, so a formally empty shell has one too.", "Energies are from the valence-band top, and states are counted down to −12 eV, or −17 for K 3p. A shell may have gaps between its marks, so its centre is a mean and needn't be a level. Weight in a distant band can pull a mark far out, and the centre too.", "The shares of the highest filled and the lowest empty state are means over any states that are degenerate with them. Those within 0.3 eV can differ, since a flatter band nearby can outweigh that state.", "The rest of the states lies in shells that aren't named, such as most elements' outer s, or in no orbital, as between the atoms. Most metals' empty p shells aren't projected on, so their neighbours' counts and shares take in part of that weight.", "The d shell of Dy is wide enough to take in part of the neighbours' states, so its weight in the filled states can be too high.", "The remaining notes are on the crystal's structure and ground state.", "Dy is calculated as trivalent, with its 4f electrons held in the core, so their moment and levels are left out. Its PAW file is pslibrary's, regenerated with an added f projector that was set by agreement with VASP.", "The gap in r²SCAN+rVV10 is usually too narrow, but the 4f levels that are left out, above all Pr's and Tb's, can really lie inside a wide gap, and make the real one narrower still."], "caution": "Some of these results are doubtful; see the notes after them.", "structure": {"cell": {"a": 6.595, "b": 7.467, "c": 10.795, "alpha": 100.51, "beta": 103.16, "gamma": 106.97}, "sites": [["K", "2i", 0.1271, 0.3745, 0.3956], ["Dy", "2i", 0.1336, 0.8467, 0.2464], ["H", "2i", 0.1367, 0.1748, 0.1101], ["H", "2i", 0.3667, 0.2298, 0.2248], ["H", "2i", 0.4388, 0.7857, 0.9363], ["C", "2i", 0.0316, 0.4373, 0.0449], ["C", "2i", 0.2926, 0.4793, 0.7261], ["C", "2i", 0.3659, 0.1306, 0.8062], ["C", "2i", 0.399, 0.4858, 0.8671], ["C", "2i", 0.4336, 0.3242, 0.904], ["C", "2i", 0.4655, 0.6599, 0.9643], ["C", "2i", 0.4835, 0.0995, 0.5085], ["O", "2i", 0.0071, 0.2658, 0.9878], ["O", "2i", 0.1019, 0.5149, 0.1662], ["O", "2i", 0.1083, 0.3442, 0.6627], ["O", "2i", 0.1616, 0.0349, 0.7565], ["O", "2i", 0.2116, 0.1378, 0.1853], ["O", "2i", 0.3057, 0.1011, 0.4366], ["O", "2i", 0.3648, 0.7586, 0.4078], ["O", "2i", 0.3852, 0.6102, 0.6792], ["O", "2i", 0.4819, 0.927, 0.2152]], "relaxed_in": "r²SCAN+rVV10", "starting_structure": "a measured one from the Crystallography Open Database"}, "values": {"filled_shells": {"K 3p": {"electrons_per_atom": 6.0, "centre_eV": -11.21, "lower_mark_eV": -11.4, "upper_mark_eV": -11.0}, "Dy 5d": {"electrons_per_atom": 1.2, "centre_eV": -4.18, "lower_mark_eV": -7.5, "upper_mark_eV": -1.0}, "H 1s": {"electrons_per_atom": 0.5, "centre_eV": -6.25, "lower_mark_eV": -8.9, "upper_mark_eV": -3.4}, "C 2p": {"electrons_per_atom": 2.3, "centre_eV": -5.38, "lower_mark_eV": -10.2, "upper_mark_eV": -0.9}, "O 2p": {"electrons_per_atom": 4.7, "centre_eV": -3.18, "lower_mark_eV": -7.1, "upper_mark_eV": -0.6}}, "shares_within_0.3_eV_of_the_valence_band_top_percent": {"O 2p": 63, "C 2p": 32, "Dy 5d": 1, "the rest": 4}, "shares_within_0.3_eV_of_the_conduction_band_bottom_percent": {"C 2p": 52, "O 2p": 40, "Dy 5d": 4, "the rest": 4}, "shares_of_the_highest_filled_state_percent": {"O 2p": 56, "C 2p": 42, "the rest": 1}, "shares_of_the_lowest_empty_state_percent": {"C 2p": 54, "O 2p": 38, "Dy 5d": 4, "the rest": 4}}, "ground_state": {"method": "r²SCAN+rVV10", "program": "our DFT code", "energy_above_hull_meV_per_atom": 98, "magnetic_order_without_4f_moments": "none"}, "notes_on_the_results": {"notes": ["What a shell has below the lowest energy that is counted, as in the 2s bands of N, O and F, is left out, so its count can be short. That limit may run through a band here, so the marks and centres of C 2p may depend on it.", "The highest energy at which K 3p holds most of the states is −11.09 eV, and the next band begins 0.15 eV above that."]}, "run_times": {"this_property": ["Our DFT code, r²SCAN+rVV10 single point with density of states (42 atoms, 48 k-points, 432-point k-mesh for the density of states): 2.0 min on 16 vCPUs (AMD EPYC)."]}}